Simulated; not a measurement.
{"formula": "Cs3Mo6O2(PO4)2(P2O7)4", "space_group": "P-1", "property": "electric field gradients and quadrupole couplings", "method": {"name": "r²SCAN+U (U = 2.7 eV on Mo)", "program": "dft", "known_error": "In our tests on 74 crystals, none a known magnet or with a U, 83 quadrupole couplings lay typically 10% from the measured ones, but small ones can be far off, and in four salts with nearly degenerate d orbitals Fe's Mössbauer splittings were mostly 1.6 to 3 times too large."}, "notes": ["The gradients are for atoms at rest. Vzz is the tensor's principal value of largest size. A coupling is the size of eQVzz/h, for the isotope's tabulated quadrupole moment Q (Stone, IAEA, INDC(NDS)-0833, 2021). A site's number counts its element's sites in the structure's order.", "The gradients are those of the magnetic state, whose order, uneven filling of the orbitals or slight distortion can give a site a gradient or an asymmetry that the structure's symmetry forbids. Where it makes a site's atoms differ, the largest is given. An NQR line leaves out the hyperfine field of that order, which would split it.", "The remaining notes are on the crystal's structure and ground state.", "r²SCAN+U can choose the wrong magnetic order, or give one to a crystal that really has none."], "caution": "Some of these results are doubtful; see the notes after them.", "structure": {"cell": {"a": 6.473, "b": 9.554, "c": 14.324, "alpha": 89.86, "beta": 91.44, "gamma": 105.96}, "sites": [["Cs", "1a", 0, 0, 0], ["Cs", "2i", 0.0381, 0.3752, 0.2842], ["Mo", "2i", 0.2648, 0.3351, 0.6126], ["Mo", "2i", 0.2832, 0.3697, 0.8639], ["Mo", "2i", 0.3794, 0.0407, 0.2499], ["P", "2i", 0.157, 0.0461, 0.7467], ["P", "2i", 0.2598, 0.7171, 0.1129], ["P", "2i", 0.286, 0.7648, 0.4105], ["P", "2i", 0.4883, 0.7195, 0.9388], ["P", "2i", 0.4945, 0.7032, 0.5753], ["O", "2i", 0.0237, 0.6326, 0.1033], ["O", "2i", 0.0539, 0.674, 0.4127], ["O", "2i", 0.071, 0.0558, 0.2447], ["O", "2i", 0.175, 0.128, 0.6535], ["O", "2i", 0.2129, 0.1489, 0.8313], ["O", "2i", 0.2572, 0.3947, 0.7352], ["O", "2i", 0.2888, 0.8509, 0.1716], ["O", "2i", 0.2952, 0.2848, 0.4753], ["O", "2i", 0.3021, 0.9436, 0.7474], ["O", "2i", 0.3224, 0.9144, 0.3685], ["O", "2i", 0.3354, 0.3178, 0.0019], ["O", "2i", 0.3362, 0.7743, 0.0101], ["O", "2i", 0.3472, 0.5491, 0.573], ["O", "2i", 0.3456, 0.5921, 0.8853], ["O", "2i", 0.3667, 0.7983, 0.5181], ["O", "2i", 0.3914, 0.6145, 0.1439], ["O", "2i", 0.4172, 0.6699, 0.3697], ["O", "2i", 0.4191, 0.1505, 0.1218], ["O", "2i", 0.4653, 0.237, 0.3268]], "relaxed_in": "r²SCAN+U (U = 2.7 eV on Mo)", "starting_structure": "a measured one from the Crystallography Open Database"}, "values": {"sites": {"Cs1": {"Vzz_1e21_V_per_m2": 11.1, "asymmetry": 0.63, "isotope": "133Cs", "quadrupole_coupling_size_MHz": 0.921, "highest_NQR_line_MHz": 0.189}, "Cs2": {"Vzz_1e21_V_per_m2": 4.8, "asymmetry": 0.99, "isotope": "133Cs", "quadrupole_coupling_size_MHz": 0.398, "highest_NQR_line_MHz": 0.076}, "Mo1": {"Vzz_1e21_V_per_m2": 7.85, "asymmetry": 0.26, "isotope": "95Mo", "quadrupole_coupling_size_MHz": 4.18, "highest_NQR_line_MHz": 1.24}, "Mo2": {"Vzz_1e21_V_per_m2": 8.55, "asymmetry": 0.48, "isotope": "95Mo", "quadrupole_coupling_size_MHz": 4.55, "highest_NQR_line_MHz": 1.31}, "Mo3": {"Vzz_1e21_V_per_m2": 6.96, "asymmetry": 0.2, "isotope": "95Mo", "quadrupole_coupling_size_MHz": 3.7, "highest_NQR_line_MHz": 1.1}, "P1": {"Vzz_1e21_V_per_m2": 0.59, "asymmetry": 0.98}, "P2": {"Vzz_1e21_V_per_m2": 4.8, "asymmetry": 0.25}, "P3": {"Vzz_1e21_V_per_m2": 4.89, "asymmetry": 0.05}, "P4": {"Vzz_1e21_V_per_m2": 5.3, "asymmetry": 0.15}, "P5": {"Vzz_1e21_V_per_m2": 4.16, "asymmetry": 0.39}, "O1": {"Vzz_1e21_V_per_m2": 10.3, "asymmetry": 0.14, "Vzz_axis": "towards a neighbouring P", "isotope": "17O", "quadrupole_coupling_size_MHz": 6.35, "highest_NQR_line_MHz": 1.9}, "O2": {"Vzz_1e21_V_per_m2": 10.6, "asymmetry": 0.05, "Vzz_axis": "towards a neighbouring P", "isotope": "17O", "quadrupole_coupling_size_MHz": 6.54, "highest_NQR_line_MHz": 1.96}, "O3": {"Vzz_1e21_V_per_m2": 8.98, "asymmetry": 0.12, "Vzz_axis": "towards a neighbouring P", "isotope": "17O", "quadrupole_coupling_size_MHz": 5.56, "highest_NQR_line_MHz": 1.66}, "O4": {"Vzz_1e21_V_per_m2": 9.91, "asymmetry": 0.36, "Vzz_axis": "towards a neighbouring P", "isotope": "17O", "quadrupole_coupling_size_MHz": 6.14, "highest_NQR_line_MHz": 1.8}, "O5": {"Vzz_1e21_V_per_m2": 10.2, "asymmetry": 0.19, "Vzz_axis": "towards a neighbouring P", "isotope": "17O", "quadrupole_coupling_size_MHz": 6.33, "highest_NQR_line_MHz": 1.89}, "O6": {"Vzz_1e21_V_per_m2": -2.62, "asymmetry": 0.43, "Vzz_axis": "at 63° to its shortest bond (to Mo)", "isotope": "17O", "quadrupole_coupling_size_MHz": 1.62, "highest_NQR_line_MHz": 0.469}, "O7": {"Vzz_1e21_V_per_m2": 10.7, "asymmetry": 0.08, "Vzz_axis": "towards a neighbouring P", "isotope": "17O", "quadrupole_coupling_size_MHz": 6.64, "highest_NQR_line_MHz": 1.99}, "O8": {"Vzz_1e21_V_per_m2": 8.67, "asymmetry": 0.18, "Vzz_axis": "towards a neighbouring P", "isotope": "17O", "quadrupole_coupling_size_MHz": 5.37, "highest_NQR_line_MHz": 1.6}, "O9": {"Vzz_1e21_V_per_m2": 8.88, "asymmetry": 0.04, "Vzz_axis": "towards a neighbouring P", "isotope": "17O", "quadrupole_coupling_size_MHz": 5.5, "highest_NQR_line_MHz": 1.65}, "O10": {"Vzz_1e21_V_per_m2": 10.4, "asymmetry": 0.09, "Vzz_axis": "towards a neighbouring P", "isotope": "17O", "quadrupole_coupling_size_MHz": 6.46, "highest_NQR_line_MHz": 1.94}, "O11": {"Vzz_1e21_V_per_m2": 9.54, "asymmetry": 0.34, "Vzz_axis": "towards a neighbouring P", "isotope": "17O", "quadrupole_coupling_size_MHz": 5.91, "highest_NQR_line_MHz": 1.73}, "O12": {"Vzz_1e21_V_per_m2": 13.1, "asymmetry": 0.5, "Vzz_axis": "at 25° to its shortest bond (to P)", "isotope": "17O", "quadrupole_coupling_size_MHz": 8.12, "highest_NQR_line_MHz": 2.33}, "O13": {"Vzz_1e21_V_per_m2": 10.4, "asymmetry": 0.07, "Vzz_axis": "towards a neighbouring P", "isotope": "17O", "quadrupole_coupling_size_MHz": 6.42, "highest_NQR_line_MHz": 1.93}, "O14": {"Vzz_1e21_V_per_m2": 9.99, "asymmetry": 0.25, "Vzz_axis": "towards a neighbouring P", "isotope": "17O", "quadrupole_coupling_size_MHz": 6.18, "highest_NQR_line_MHz": 1.83}, "O15": {"Vzz_1e21_V_per_m2": 12.8, "asymmetry": 0.57, "Vzz_axis": "at 29° to its shortest bond (to P)", "isotope": "17O", "quadrupole_coupling_size_MHz": 7.89, "highest_NQR_line_MHz": 2.24}, "O16": {"Vzz_1e21_V_per_m2": 9.73, "asymmetry": 0.38, "Vzz_axis": "at 12° to its shortest bond (to P)", "isotope": "17O", "quadrupole_coupling_size_MHz": 6.02, "highest_NQR_line_MHz": 1.76}, "O17": {"Vzz_1e21_V_per_m2": 10.0, "asymmetry": 0.34, "Vzz_axis": "towards a neighbouring P", "isotope": "17O", "quadrupole_coupling_size_MHz": 6.21, "highest_NQR_line_MHz": 1.82}, "O18": {"Vzz_1e21_V_per_m2": 10.3, "asymmetry": 0.02, "Vzz_axis": "towards a neighbouring P", "isotope": "17O", "quadrupole_coupling_size_MHz": 6.39, "highest_NQR_line_MHz": 1.92}, "O19": {"Vzz_1e21_V_per_m2": 9.86, "asymmetry": 0.23, "Vzz_axis": "towards a neighbouring P", "isotope": "17O", "quadrupole_coupling_size_MHz": 6.11, "highest_NQR_line_MHz": 1.81}}}, "ground_state": {"method": "r²SCAN+U", "program": "dft", "energy_above_hull_meV_per_atom": 0, "magnetic_order": "ferromagnetic", "kind_of_order_is_decided_in_this_method": false}, "notes_on_the_results": {"notes": ["By Löwdin's projections, O12's p orbital along the axis of Vzz holds 1.48 electrons, and the two across it 1.80 each on average; O15's p orbital along the axis of Vzz holds 1.48 electrons, and the two across it 1.79 each on average; O7's p orbital along the axis of Vzz holds 1.54 electrons, and the two across it 1.79 each on average. These counts move charge from anions to cations, so they compare only between sites with like neighbours, and to about 0.03 electron. In our tests such counts followed large changes of a gradient, but not always those of about 10%.", "At Cs1, Cs2, Mo1, Mo2, Mo3, P1, P2, P3, P4 and P5, a coarser mesh of k-points may change the gradient by up to a quarter, or by 0.04 × 10²¹ V/m² where it is small.", "Where the asymmetry is near 1, Vzz's sign and axis say little.", "The remaining notes are on the crystal's structure and ground state.", "The magnetic order is undecided, since the lowest states are too close to rank with confidence.", "The electrons with a U may settle in several states, and this is the lowest that a search found in this cell.", "The ground state's Fermi level lies about 0.2 eV below a gap of about 0.6 eV, with 1 hole between them for every 57 atoms.", "The crystal comes out as a metal with its U, which suits insulators: a U favours moments, and an order of charges or orbitals that would open a gap can be missed."]}, "run_times": {"this_property": ["r²SCAN+U single point with electric field gradients (57 atoms, 140 k-points, spin-polarised): 4.2 min on 32 vCPUs (AMD EPYC).", "r²SCAN+U single point with electric field gradients (57 atoms, 72 k-points, spin-polarised): 3.8 min on 16 vCPUs (AMD EPYC).", "r²SCAN+U single point (57 atoms, 120 k-points, spin-polarised): 4.6 min on 32 vCPUs (AMD EPYC).", "Together these used 5.7 vCPU-hours."]}}